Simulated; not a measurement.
{"formula": "La3NiGeS7", "space_group": "P1", "property": "refractive index and optical absorption", "method": {"name": "r²SCAN by independent particles, moved to HSE06's gap, without excitons, local fields, phonons or spin–orbit coupling", "program": "dft", "known_error": "We have no test on magnets, and in our tests on 54 other crystals with direct gaps over 1.2 eV, it missed the refractive index measured below the gap by 3% on average."}, "notes": ["HSE06 can open a false gap in a magnetic chalcogenide, pnictide or intermetallic compound of V, Cr, Fe, Co or Ni that is really a metal, or make a real gap far too wide: in one of our tests three times the measured one.", "The onsets share the error of HSE06's gap. In our tests on 44 magnetic insulators of 3d metals, HSE06 missed the measured gap, mostly an edge of absorption, by 0.7 eV on average, and was usually too wide.", "The remaining notes are on the crystal's structure and ground state.", "r²SCAN can choose the wrong magnetic order, or give one to a crystal that really has none."], "caution": "Some of these results are doubtful; see the notes after them.", "structure": {"cell": {"a": 5.9, "b": 10.365, "c": 10.368, "alpha": 60.11, "beta": 89.91, "gamma": 89.92}, "sites": [["La", "1a", 0, 0, 0], ["La", "1a", 0, 0.8979, 0.5207], ["La", "1a", 0.4937, 0.5381, 0.747], ["La", "1a", 0.4951, 0.6458, 0.2336], ["La", "1a", 0.4977, 0.1291, 0.6435], ["La", "1a", 0.9994, 0.4174, 0.1039], ["Ni", "1a", 0.5653, 0.7673, 0.8746], ["Ni", "1a", 0.9905, 0.7728, 0.8752], ["Ge", "1a", 0.418, 0.1056, 0.2084], ["Ge", "1a", 0.9111, 0.4384, 0.5416], ["S", "1a", 0.0112, 0.6132, 0.7884], ["S", "1a", 0.0123, 0.6848, 0.1215], ["S", "1a", 0.013, 0.0182, 0.7149], ["S", "1a", 0.2683, 0.1864, 0.3525], ["S", "1a", 0.2702, 0.2492, 0.983], ["S", "1a", 0.2702, 0.8805, 0.2886], ["S", "1a", 0.2816, 0.4382, 0.5412], ["S", "1a", 0.5161, 0.9271, 0.9594], ["S", "1a", 0.517, 0.525, 0.0356], ["S", "1a", 0.5183, 0.8604, 0.6295], ["S", "1a", 0.7645, 0.358, 0.3971], ["S", "1a", 0.7642, 0.6637, 0.4616], ["S", "1a", 0.7652, 0.2937, 0.767], ["S", "1a", 0.7876, 0.1048, 0.2079]], "relaxed_in": "r²SCAN", "starting_structure": "a guess, made by putting other elements into another crystal's structure, and relaxing or resizing it with learned potentials"}, "values": {"refractive_index_at_long_wavelengths": 2.43, "electronic_permittivity": 5.89, "refractive_index_at_589_nm": 2.59, "refractive_index_at_589_nm_by_polarisation": {"at 33° from b": 2.56, "at 20° from c": 2.57, "at 24° from a": 2.65}, "birefringence_at_long_wavelengths": 0.035, "birefringence_at_589_nm": 0.088, "abbe_number": null, "onset_of_direct_absorption_at_1_per_μm_eV": 2.28, "onset_above_band_gap_eV": 0.04, "onset_of_direct_absorption_at_10_per_μm_eV": 2.3, "direct_absorption_at_589_nm_per_μm": 0, "efficiency_of_an_ideal_solar_cell_0.5_μm_thick_by_direct_absorption_percent": 8.2}, "ground_state": {"method": "r²SCAN", "program": "dft", "energy_above_hull_meV_per_atom": 15, "magnetic_order": "antiferromagnetic"}, "notes_on_the_results": {"notes": ["Every transition is moved up by 1.92 eV, which makes the least direct gap 2.28 eV, as in HSE06. The band gap in HSE06 is 2.24 eV, and without phonons nothing is absorbed between the two.", "The transition across r²SCAN's least direct gap is forbidden or nearly so: its Kane energy 2|p|²/m is under 0.01 eV. No transition at that point up to 3.0 eV higher has a mean Kane energy of 1 eV. But absorption is strong just above that gap, so the transition across the least direct gap doesn't describe the edge.", "The polarisations' onsets lie close together: their spread, from where one reaches 1 per μm to where all do, is 0.01 eV.", "Up to 9 eV, the mean ε₂, smoothed by 0.1 eV, has peaks of 2.1 at 3.7 eV and 9.6 at 8.0 eV.", "The mean index rises by 0.0076 from 656 to 486 nm, for an Abbe number of 210.1, which doesn't count, since the crystal absorbs at or near those wavelengths.", "Sunlight (AM1.5G) offers 10.0 mA/cm² above the band gap of 2.24 eV, of which a film 500 nm thick on a mirror, with no reflection at its front, absorbs 4.7. With only the radiative loss of a perfect absorber with that gap, a film's efficiency would be 8.2%. That is as uncertain as the absorption near the edge.", "The shift exceeds the gap that it corrects, so the strength of the absorption near the edge is uncertain. Where that absorption is strong, the index is uncertain too, even at long wavelengths. In a magnet one shift for all transitions is crude, and those within an ion's own shell, which colour many such crystals, are missing. r²SCAN misplaces the f levels of La, so the transitions from or to them are unreliable.", "The remaining notes are on the crystal's structure and ground state.", "The crystal's relaxation began in space group P6_3 with 24 atoms in the primitive cell, and didn't keep that symmetry.", "Without a U, the gap in r²SCAN of a compound with moments on an open d shell can be several times too narrow."]}, "run_times": {"this_property": ["HSE06 single point (48 atoms, 8 k-points, spin-polarised): 2.6 min on 32 vCPUs (AMD EPYC).", "r²SCAN single point with independent-particle optics (48 atoms, 48 k-points, 581 bands, k·p interpolation between the k-points, spin-polarised): 13 min on 16 vCPUs (AMD EPYC).", "r²SCAN single point with independent-particle optics (48 atoms, 48 k-points, 1 k-point for the optics, 223 empty bands, spin-polarised): 12 min on 16 vCPUs (AMD EPYC).", "Together these used 8.2 vCPU-hours."]}}